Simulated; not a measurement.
{"formula": "CsGeSbTe3", "space_group": "P2_1/m", "property": "electric field gradients and quadrupole couplings", "method": {"name": "r²SCAN+rVV10", "program": "dft", "known_error": "In our tests on 74 crystals, 83 quadrupole couplings of various elements lay typically 10% from the measured ones, and within 25% four times in five, though small ones can be far off."}, "notes": ["The gradients are for atoms at rest. Vzz is the tensor's principal value of largest size. A coupling is the size of eQVzz/h, for the isotope's tabulated quadrupole moment Q (Stone, IAEA, INDC(NDS)-0833, 2021). A site's number counts its element's sites in the structure's order.", "Spin–orbit coupling is left out, which can move the gradients at and beside Sb and Te. In our tests it moved some heavy elements' by next to nothing, and Bi's in Bi₂Se₃ by over half.", "The remaining notes are on the crystal's structure and ground state.", "Without spin–orbit coupling, a narrow gap in r²SCAN+rVV10 of a compound of Sb, Te, Hg or Tl can be too wide as well as too narrow."], "caution": "Some of these results are doubtful; see the notes after them.", "structure": {"cell": {"a": 9.611, "b": 4.256, "c": 12.07, "beta": 112.88}, "sites": [["Cs", "2e", 0.05, 0.25, 0.2839], ["Ge", "2e", 0.433, 0.25, 0.5488], ["Sb", "2e", 0.5259, 0.25, 0.156], ["Te", "2e", 0.291, 0.25, 0.9079], ["Te", "2e", 0.6507, 0.25, 0.7706], ["Te", "2e", 0.7489, 0.25, 0.4255]], "relaxed_in": "r²SCAN+rVV10", "starting_structure": "a calculated one from the Alexandria database"}, "values": {"sites": {"Cs": {"Vzz_1e21_V_per_m2": 5.87, "asymmetry": 1.0, "isotope": "133Cs", "quadrupole_coupling_size_MHz": 0.487, "highest_NQR_line_MHz": 0.093}, "Ge": {"Vzz_1e21_V_per_m2": -6.86, "asymmetry": 0.22, "isotope": "73Ge", "quadrupole_coupling_size_MHz": 32.5, "highest_NQR_line_MHz": 5.4}, "Sb": {"Vzz_1e21_V_per_m2": 2.27, "asymmetry": 0.84, "Vzz_axis": "at 44° to its shortest bond (to Te)", "isotope": "121Sb", "quadrupole_coupling_size_MHz": 29.8, "highest_NQR_line_MHz": 8.09}, "Te1": {"Vzz_1e21_V_per_m2": 4.86, "asymmetry": 0.57}, "Te2": {"Vzz_1e21_V_per_m2": 17.5, "asymmetry": 0.22}, "Te3": {"Vzz_1e21_V_per_m2": 17.0, "asymmetry": 0.74}}}, "ground_state": {"method": "r²SCAN+rVV10", "program": "dft", "energy_above_hull_meV_per_atom": 18, "magnetic_order": "none"}, "notes_on_the_results": {"notes": ["By Löwdin's projections, Sb's p orbital along the axis of Vzz holds 0.86 electrons, and the two across it 0.89 each on average. These counts move charge from anions to cations, so they compare only between sites with like neighbours, and to about 0.03 electron. In our tests an imbalance of under 0.2 electron followed the gradient poorly.", "Where the asymmetry is near 1, Vzz's sign and axis say little."]}, "run_times": {"this_property": ["r²SCAN+rVV10 single point with electric field gradients (12 atoms, 96 k-points): 28 s on 16 vCPUs (Intel Xeon).", "r²SCAN+rVV10 single point (12 atoms, 96 k-points): 29 s on 16 vCPUs (Intel Xeon).", "Together these used 15 vCPU-minutes."]}}